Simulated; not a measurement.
{"property": "adsorption energy", "adsorbate": "ZrCl4", "adsorbate_name": "zirconium tetrachloride", "adsorbate_formula": "Cl4Zr", "surface": "bare Ir(111)", "series": ["Adsorption of compounds of Zr on bare Ir(111), changing the ligands", "Adsorption of the compounds MCl4 on bare Ir(111), changing the central atom M", "Adsorption of ZrCl4 on the close-packed faces of bare metals, changing the metal"], "definition": "The energy of the slab with one adsorbate, less those of the relaxed clean slab and the free adsorbate, so that a negative one means binding. It has no zero-point, thermal or spin–orbit term.", "method": "Plane-wave PAW DFT, with a dipole correction and Gaussian smearing of 0.2 eV, extrapolated to none. r²SCAN+rVV10 relaxed the slabs at a cutoff of 570 eV with a shifted 2×2 mesh, and their energies are single points with a shifted 3×3 mesh. rev-vdW-DF2 and vdW-DF2 each relaxed the lowest structure and its references again, with no search of its own (so a looser form may be lower in it) and with the slab scaled to its own lattice, at 510 eV (570 for vdW-DF2). The free adsorbate is in a box, at Γ with 0.01 eV of smearing. The DFT code's cutoffs are the middle of a smooth edge, and its single points have its search for lower electronic states. The slab's runs have no spin.", "slab": "The slab was cut from the bulk crystal, with 4 atomic layers. The lowest 2 are held at the bulk's places. Its cell has 64 Ir, and one adsorbate on one side, which is 0.98 per nm².", "search": "The learned potential PET-MAD with D3 and another learned potential proposed poses from 208 starts and 48 further moves. DFT took a few steps in 10 trials, and went on to relax 2. The search was for the whole molecule, and didn't look for its reactions, whose products may lie much lower. Starts were put in contact, so a barrier may lie between the gas and a structure here.", "known_errors": "Against 16 measured energies of NH₃ and small organic molecules on Cu, Ag, Au and Pt, r²SCAN+rVV10 failed our check. It missed them by 0.22 eV on average (31% of their mean), always binding too strongly, and changes between like cases by 0.22 eV (42%). The other methods' errors in the energies were 11% in rev-vdW-DF2, 34% in vdW-DF2 and 55% in RPBE (4 cases). None of those adsorbates had Cl or Zr. Against the RPA on its own structures, on Cu, Ru, Mo and TiN, r²SCAN+rVV10 bound molecules more strongly by 0.42 eV on average (44%, in 38 cases), and atoms and radicals by 0.45 eV (12%, in 17). rev-vdW-DF2 did so by 21% and 13%. In 70 random cases, two searches that were at least as thorough as this one differed by over 0.05 eV in five (by up to 1.2 eV, or about 50%), and in a sixth only one of them found a minimum with the molecule whole. So a lower structure is missed in a few per cent or more. In 25 cases, 1.3 to 2 times the area moved the energy by 0.02 eV on average (1%), and 0.19 at most. On ten metallic faces two more held layers moved CO's and O's energies by 0.06 eV on average (2%), and by 0.13 at most. ", "adsorption_energy_eV": {"r²SCAN+rVV10": -2.41, "rev-vdW-DF2": -1.96}, "log10_of_the_desorption_rate_per_s": {"about": "Only an estimate, which takes the binding energy for the barrier. Its prefactor of 1e16 per second is assumed, and could be off by two or three powers of ten. Each 0.1 eV of error in the energy is about another, and r²SCAN+rVV10 mostly binds too strongly, so the true rate is probably higher, and may lie outside the range. A reaction may come first.", "150 °C": {"r²SCAN+rVV10": -13, "range_over_the_functionals": [-13, 4]}, "300 °C": {"r²SCAN+rVV10": -5, "range_over_the_functionals": [-5, 7]}}, "in_r²SCAN+rVV10": {"geometry": {"about": "A bond here is a distance within 0.4 Å of the sum of two covalent radii, or 0.3 Å with H.", "binding": "Its Zr is bonded to 2 Ir of the surface; 3 of its Cl are each bonded to 1 Ir of the surface.", "bonds_to_the_surface": {"adsorbate Zr (which had bonds to 4 Cl) to surface Ir": {"ang": [2.52, 3.06], "bond_index_ICOBI": [0.91, 0.18]}, "adsorbate Cl (which had bonds to 1 Zr) to surface Ir": {"ang": [2.45, 2.45, 2.45], "bond_index_ICOBI": [0.32, 0.3, 0.31]}}, "height_of_its_lowest_Zr_over_the_outermost_Ir_ang": 2.4, "its_most_changed_bonds_free_and_adsorbed_ang": {"Zr–Cl": [[2.323, 2.543], [2.323, 2.539], [2.324, 2.515], [2.323, 2.355]]}, "largest_move_in_the_slab_but_for_H_ang": {"Ir": 0.12}, "shortest_distance_to_its_periodic_images_ang": 6.73}, "parts_of_the_energy_eV": {"straining_the_slab": 0.29, "straining_the_adsorbate": 2.56, "joining_the_two_in_those_shapes": -5.26}, "rVV10's_term_within_the_whole_eV": -0.84, "bader_charges_e": {"net_on_the_adsorbate's_atoms": -0.05, "at_its_closest_bonds_before_and_after": {"adsorbate Zr (which had bonds to 4 Cl)": [2.35, 2.16], "adsorbate Cl (which had bonds to 1 Zr)": [-0.59, -0.53], "surface Ir": [-0.07, -0.44]}}, "dipole_of_the_free_adsorbate_debye": 0.01, "work_function_clean_and_covered_eV": [5.63, 5.61], "d_band_centre_of_the_clean_site_from_the_fermi_level_eV": {"Ir": -2.32}, "vibrations": {"about": "Harmonic and unscaled. The slab is fixed but for atoms bonded to the adsorbate (unless 6.5 or more times as heavy as their partner), so some modes are partly the slab's. The zero-point change is with all of it fixed. The adsorbed list has only modes with over 12% of their kinetic energy on the adsorbate. Modes against the surface are rough, and those under 100 cm⁻¹ aren't listed.", "free_per_cm": [425, 423, 422, 373, 105, 104, 104], "adsorbed_per_cm": [382, 289, 278, 251, 234, 206, 205, 190, 153, 127, 124, 122, 115, 113, 108, 107], "change_of_zero_point_energy_on_adsorption_eV": 0.03}, "structure": {"about": "In Å, from the slab's nearest atom, with z along the outward normal.", "cell_ang": [[10.844, 0.0, 0.0], [-5.422, 9.391, 0.0], [0.0, 0.0, 28.0]], "adsorbate": ["Zr -2.34 0.69 2.32", "Cl -4.34 2.25 2.43", "Cl -3.23 -0.83 3.88", "Cl 0.02 -0.25 2.44", "Cl -1.09 2.87 2.39"], "nearest_atoms_of_the_slab": ["Ir 0.00 0.00 0.00", "Ir -4.13 2.38 -0.01", "Ir -1.36 2.43 0.00", "Ir -2.78 -0.03 -0.06", "Ir -0.02 4.75 -0.12", "Ir 1.36 2.38 -0.11", "Ir -2.75 4.76 -0.11", "Ir 1.34 -2.34 -0.11", "Ir -6.83 2.37 -0.11", "Ir -5.47 0.00 -0.11", "Ir -1.41 -2.35 -0.11", "Ir 2.70 0.02 -0.10", "Ir -5.46 4.74 -0.10"]}}, "as_the_other_functionals_relaxed_it": {"rev-vdW-DF2": {"lattice_longer_by_percent": 0.6, "bond_from_its_Zr_to_Ir_ang": 2.54}, "vdW-DF2": {"lattice_longer_by_percent": 4.0, "bond_from_its_Zr_to_Ir_ang": 2.6}}, "orbital_levels_from_the_vacuum_eV": {"about": "An empty level within 1.2 eV of the vacuum is left out.", "r²SCAN+rVV10": {"free_adsorbate": {"highest_filled": -8.67, "lowest_empty": -3.37}}}, "runs_below": "They are those on the slab with its adsorbate, and any that ran out of memory. The references' had like inputs, and are left out with their warnings. The first steps were stopped after six on purpose, which the DFT code can call a failure.", "run_times": ["relaxations with a learned potential, and not DFT (69 atoms): 17 s on one shared H100.", "search for poses with the learned potential PET-MAD-S 1.6.0 and D3 (69 atoms): 563 s on 16 vCPUs (AMD EPYC).", "r²SCAN+rVV10 first steps from several poses in the DFT code, 3 runs (69 atoms): 432 to 881 s each on 8 vCPUs (AMD EPYC).", "r²SCAN+rVV10 relaxation (69 atoms): 299 s on 8 vCPUs (AMD EPYC).", "r²SCAN+rVV10 forces at displaced structures, for vibrations, in the DFT code (69 atoms): 5,253 s on 8 vCPUs (AMD EPYC).", "run in the DFT code that needed more memory: 494 s on 8 vCPUs (AMD EPYC).", "r²SCAN+rVV10 single point (69 atoms): 446 s on 16 vCPUs (AMD EPYC).", "rev-vdW-DF2 relaxation (69 atoms): 153 s on 8 vCPUs (AMD EPYC).", "rev-vdW-DF2 single point (69 atoms): 140 s on 8 vCPUs (AMD EPYC).", "vdW-DF2 relaxation (69 atoms): 256 s on 8 vCPUs (AMD EPYC).", "vdW-DF2 single point (69 atoms): 205 s on 8 vCPUs (AMD EPYC)."]}